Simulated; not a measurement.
{"formula": "YSc3", "space_group": "Imm2", "property": "magnetic moments under pressure", "method": {"name": "r²SCAN, from cells of slightly less and more volume with the shape and atoms relaxed, at 0 K", "program": "dft", "known_error": "In our tests of r²SCAN on three strongly magnetic metals, the net moment's fall with pressure was within 12% of the measured one in two of them, but three times too small in YFe₂, and in 29 crystals whose d ln m/d ln V was 1 or more, another meta-GGA found no magnetic order in half, and typically differed by a factor of two in the rest."}, "notes": ["The remaining notes are on the crystal's structure and ground state.", "r²SCAN can give a metal moments that are too large, or that the real one lacks, and can choose the wrong order."], "caution": "The crystal's structure or ground state is in some doubt; see the notes after the results.", "values": {"log_moment_slope_with_log_volume": 0.08, "hydrostatic_bulk_modulus_GPa": 51.4}, "structure": {"cell": {"a": 3.389, "b": 10.956, "c": 5.839}, "sites": [["Y", "2a", 0, 0, 0], ["Sc", "2b", 0, 0.5, 0.0054], ["Sc", "4d", 0, 0.2454, 0.3394]], "relaxed_in": "r²SCAN", "starting_structure": "a calculated one from the Alexandria database"}, "ground_state": {"method": "r²SCAN", "program": "dft", "energy_above_hull_meV_per_atom": 40, "magnetic_order": "ferromagnetic"}, "notes_on_the_results": {"notes": ["With 2% less and more volume (steps of 0.02 in ln V), and the shape and atoms relaxed, in the same magnetic order, the pressure changes by +1.06 and −1.00 GPa, which is a bulk modulus of 51.4 GPa. Each 1% of volume changes a by 0.34%, b by 0.34% and c by 0.32%.", "The integral of the spin density's size, which is 0.69 μB per atom, changes by −0.21% when squeezed and by +0.10% when stretched, so d ln m/d ln V is 0.08. The net moment changes by −0.006 and +0.003 μB per formula unit.", "The remaining notes are on the crystal's structure and ground state.", "Another structure of this formula, one built by analogy with a form of Lu₃Y, in space group P6_3/mmc, lies 16 meV per atom below the crystal."]}, "run_times": {"this_property": ["r²SCAN relaxation in a fixed cell, 6 runs (4 atoms, 1,920 k-points, spin-polarised): from 43 s (1 step) to 1.9 min (3 steps) on 16 vCPUs (Intel Xeon), summing to 7.7 min."]}}